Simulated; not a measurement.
{"formula": "ScFe3Si2", "space_group": "P6/mmm", "property": "optical response and colour of a metal", "method": {"name": "r²SCAN", "program": "dft", "known_error": "In our tests on 21 metals, its reflectance near 633 nm missed the measured one by 4 percentage points in the median, but by 19 to 28 in copper, TiN and AuAl₂, and in an earlier test by 38 in VN."}, "notes": ["The spectrum is that of independent particles, without local fields or spin–orbit coupling. The free electrons' damping isn't calculated, but taken as 0.1 eV. The transitions between bands are smeared by 0.1 eV, and their lifetimes, which would smooth peaks and dips, are left out.", "A reflectance is a flat surface's at normal incidence, and the colour is that of its mirror reflection in daylight. They and ε are means over polarisations. The film is free-standing and has that mean ε, and the sunlight is AM1.5G. The sphere is far smaller than the wavelength, and a value for a range is a mean over photon energy.", "These are the figures of the magnetic order that is given, and can change much with that order. The plasma energy and colour can be far off if the moments are false.", "The lowest plasmon is taken as the first energy at which ε₁ rises through zero with an ε₂ under 2, or under 5 if that zero is sharp. The strongest peak of energy loss can lie far higher. Over 8 eV ε₁ often grazes zero, so the plasmon can be many eV wide, and another zero could have counted. Its energy hasn't been tested against measurement.", "The remaining notes are on the crystal's structure and ground state.", "r²SCAN puts the magnetic metals Cr, Fe and Co too low in energy beside many of their compounds, so one that has been made can seem unstable, most of all where that element is among its competing phases.", "r²SCAN can give a metal moments that are too large, or that the real one lacks, and can choose the wrong order."], "values": {"unscreened_plasma_energy_of_free_electrons_eV": 1.64, "least_unscreened_plasma_energy_over_polarisations_eV": 1.47, "polarisation_of_plasmon_and_onset": "along c", "lowest_plasmon_eV": 18.65, "interband_onset_eV": null, "reflectance_percent": {"450 nm": 51, "550 nm": 51, "633 nm": 57, "650 nm": 58}, "permittivity_at_633_nm": {"ε1": -4.6, "ε2": 22}, "interband_ε2": {"0.5 eV": 46, "0.75 eV": 53, "1 eV": 56, "1.25 eV": 38, "1.5 eV": 32, "2 eV": 21, "3 eV": 13, "5 eV": 7.3}, "plasmonic_quality_−ε1/ε2_at_633_nm": 0.21, "colour_CIELAB": {"L*": 78, "a*": 4, "b*": 3, "C*": 5}, "sunlight_absorbed_by_an_opaque_piece_percent": 42, "daylight_through_a_10_nm_film_percent": 25, "width_of_hyperbolic_range_eV": 0.0, "absorption_of_a_small_sphere_in_water_um2_per_um3": {"400 to 700 nm": 15, "700 to 1350 nm": 4.3}, "mean_interband_ε2_from_800_to_2500_nm": 45}, "structure": {"cell": {"a": 4.954, "c": 3.79}, "sites": [["Sc", "1a", 0, 0, 0], ["Fe", "3g", 0.5, 0, 0.5], ["Si", "2c", "1/3", "2/3", 0]], "relaxed_in": "r²SCAN", "starting_structure": "a calculated one from the Alexandria database"}, "ground_state": {"method": "r²SCAN", "program": "dft", "energy_above_hull_meV_per_atom": 5, "magnetic_order": "antiferromagnetic"}, "notes_on_the_results": {"notes": ["The free electrons' plasma energy is 1.64 eV (1.5 across c and 1.9 along c). The plasmon is given for light polarised along c, where the crystal conducts best. That polarisation's ε₁ first rises through zero at 0.16 eV, but with an ε₂ of 143 that is too damped to count as a plasmon. The lowest zero that is sharp, or has little loss, is the plasmon at 18.65 eV.", "Up to 8 eV, the mean ε₂ of the transitions between bands has local peaks of 58 at 0.9 eV, 12 at 4.0 eV and 9.3 at 5.6 eV. For light polarised along c, the ε₂ of the transitions between bands is already over 1 at 0.3 eV, the lowest energy that is looked at, so no onset is given. A clear window, in which it stays under 1 just above the plasmon, is looked for only where the plasmon lies under 5 eV.", "At 633 nm, by axis, ε is 0.16 + 18i across c and −14 + 31i along c. Depending on the polarisation, it reflects 51% across c and 69% along c, a contrast of 18 points.", "The absorption of a small sphere of it in water has no strong, clear peak between 0.5 and 5 eV, but rises to 60 μm² per μm³ by 5 eV. The sphere's plasmon needs ε₁ near −3.5 and a small ε₂.", "From 3.79 eV to 6.01 eV, ε₁ is negative for one polarisation and positive for another, and that is the widest of several such stretches. But to count as hyperbolic it has to be larger in size than ε₂ in both, and no such range is 0.05 eV wide. Within that stretch it comes nearest at 5.18 eV, where ε is 2.3 + 6.9i across c and −2.0 + 6.2i along c."]}, "run_times": {"this_property": ["r²SCAN single point with independent-particle optics (12 atoms, 700 k-points, 91 empty bands, k·p interpolation between the k-points, spin-polarised): 30 min on 16 vCPUs (AMD EPYC)."]}}